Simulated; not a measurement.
{"film": "amorphous MgSiO₃", "guest": "In", "method": "Plane-wave PAW DFT in our DFT code, at Γ, in fixed periodic cells with one added atom of the guest. Many starts were proposed by a learned potential, and r²SCAN found every structure here, with a cutoff of 330 eV, coarse grids and a held total spin. Energies are single points at those structures, with a free spin and the program's search for lower electronic states, in r²SCAN, r²SCAN+rVV10 and PBEsol at 570 eV, and in HSE06 and DD-PBE0 at 510 eV. (The cutoffs are smooth, and the program's warnings quote their upper ends, 10% higher.) Another method may prefer another site, spin or path than r²SCAN's. DD-PBE0 is PBE0 with 1/ε∞ of exact exchange, here 0.4. A full shell with a wide gap was tested for a magnetic state only in r²SCAN. There is no spin–orbit coupling, and no thermal or zero-point term. A cell's highest filled and lowest empty Kohn–Sham levels are given where they lie at the guest, shifted for its images, which can put them outside the gap.", "cells": "The film is modelled by 5 periodic cells, with no surface, which were chosen from 8 for a low energy and a wide gap. They were quenched from the melt, with springs to keep hot anions from pairing: 5 by the learned potential NEP89, under 1 GPa, at a median of about 9 K/ps. The learned potential PET-MAD-S 1.6 then annealed each briefly and kept whichever of 210 or more local disturbances lowered it, and r²SCAN+rVV10 relaxed it to zero stress. This record uses 2 of them.", "check_against_measurements": "We found no measured energy of solution or charge level to check these against. Ten ions' bonds in silica, two silicate glasses and As₂Se₃ were a mean of 3.7% from those in X-ray absorption, and mostly too long, which missed our mark of 3%. The measured ions have compensating charges nearby, which these lack, and six are in a glass of another composition.", "known_errors": "Cells scatter by a median 0.14 eV, and in 10 trials another seed's first search moved the stablest energy by a mean of 0.15 eV (each about 6% of a typical one), and at worst by 0.65 eV. In cells four times as large, 9 energies at charge +1 moved by a mean of 0.02 eV (about 1%), 16 at +2 by 0.10 eV (2%), and 10 at higher charges by 0.25 eV (5%), and at worst by 0.53 eV. About a tenth of charged sites have a potential that is centred away from the guest, and can be further off. VASP's r²SCAN, at the same structures, differed from 21 energies of solution by a mean of 0.04 eV (1.5%). A search twice as hard found a site over 0.1 eV lower for 16 of 81 charges, and ended that much higher for 3. Real films have rarer and deeper sites, and other defects, than a few small cells do, and their density may differ.", "film_alone": {"atoms_in_a_cell": {"Mg": 22, "O": 66, "Si": 22}, "density_g_per_cm3": 2.81, "r²SCAN_permittivity_at_Γ_as_a_median_of_three_cells": {"static": 7.14, "optical": 2.53}, "gap_at_Γ_eV": {"r²SCAN": 4.49, "r²SCAN+rVV10": 4.39, "PBEsol": 3.8, "HSE06": 5.57, "DD-PBE0": 7.84}}, "definitions": "An energy of solution is that of moving one atom from its own crystal (tetragonal In, relaxed in each semilocal method on a dense mesh), or from the vacuum, to the lowest site found in a cell. Any electrons go to or from the middle of that method's gap. A real contact sets another Fermi level, and each eV higher adds the charge × 1 eV, so a negative energy needn't mean that the metal dissolves. A charge is the whole cell's, and needn't be the guest's oxidation state. Its images are corrected by Kumagai and Oba's scheme. Charges from 0 to +3 were tried. A learned potential relaxed over 100 starts in a cell, in its voids and its bonds, and at each charge r²SCAN relaxed the lowest few and some others. In cell 1 r²SCAN also started from low sites found there for Au, Mo and Mn. In cell 2 r²SCAN also started from low sites found there for La and Zn. The guest replaces no atom, so a slow reaction with the film could end lower. A charge has values only if r²SCAN leaves no loose electron, hole or spin in the film in at least half of the cells, though the film's own bonds may take up or give a pair of electrons. A level under 0 or over the gap lies in a band. Two of the film's atoms count as bonded up to 0.33 Å over their covalent radii's sum, unless both are Si, Ge, B or P and they share two or more N, O or C neighbours. A bond is listed as broken or made only if their distance also changes by over 0.5 Å, and a metal's contacts with metals, Si or Ge aren't listed.", "stablest_charge_at_mid-gap": {"r²SCAN": "+1", "r²SCAN+rVV10": "+1", "PBEsol": "+1", "HSE06": "+1", "DD-PBE0": "+1"}, "references'_moments_μB": {"the_free_atom": 1.0}, "mean_charge_levels_over_the_valence_edge_eV": {"r²SCAN": {"+3/+1": 1.59, "+1/0": 3.82}, "r²SCAN+rVV10": {"+3/+1": 1.57, "+1/0": 3.79}, "PBEsol": {"+3/+1": 1.23, "+1/0": 3.6}, "HSE06": {"+3/+1": 2.45, "+1/0": 4.68}, "DD-PBE0": {"+3/+1": 3.9, "+1/0": 6.0}}, "methods_agree_on": {"the_stablest_charge": true, "the_sign_from_its_crystal": false, "the_sign_from_the_free_atom": true}, "by_charge": {"0": {"mean_from_its_crystal_eV": {"r²SCAN": 1.64, "r²SCAN+rVV10": 1.45, "PBEsol": 1.75}, "mean_from_the_free_atom_eV": {"r²SCAN": -0.76, "r²SCAN+rVV10": -1.2, "PBEsol": -0.98, "HSE06": -0.33, "DD-PBE0": -0.37}, "r²SCAN_lowest_sites": {"cell 1": {"from_its_crystal_eV": 1.83, "film's_bonds_changed": {"broken": {"Mg–O": 1}, "made": {"Mg–O": 2}}, "guest's_Bader_charge_e": 0.12, "cell's_moment_μB": 1.0, "guest's_Hirshfeld_moment_μB": 0.46, "highest_filled_level": {"over_the_film's_valence_edge_eV": 3.23, "share_on_the_guest": 0.43}, "lowest_empty_level": {"over_the_film's_valence_edge_eV": 4.58, "share_on_the_guest": 0.38}, "atoms_within_3.6_Å_of_the_guest_xyz": "O 2.24 0.96 0.26; O -1.06 -0.11 -2.28; Mg -0.87 2.85 -0.21; O 1.30 -0.12 2.71; Mg 0.69 -1.98 2.20; O -1.41 -2.00 1.89; O 0.64 3.00 1.07; Mg -2.59 -0.46 2.07; Si 2.16 2.46 0.93; O 1.18 -3.00 -1.15; O -1.20 0.61 3.27; Si -2.10 1.12 -2.65; Mg -2.71 -1.49 -1.81"}, "cell 2": {"film's_bonds_changed": "none", "neighbours_Å": "O 2.48, Mg 3.06", "guest's_Bader_charge_e": 0.17, "cell's_moment_μB": 1.0, "guest's_Hirshfeld_moment_μB": 0.45, "highest_filled_level": {"over_the_film's_valence_edge_eV": 3.27, "share_on_the_guest": 0.43}}}}, "+2": {"mean_from_its_crystal_eV": {"r²SCAN": 0.91, "r²SCAN+rVV10": 0.67, "PBEsol": 0.89}, "mean_from_the_free_atom_eV": {"r²SCAN": -1.48, "r²SCAN+rVV10": -1.98, "PBEsol": -1.84, "HSE06": -1.68, "DD-PBE0": -2.21}, "r²SCAN_lowest_sites": {"cell 1": {"from_its_crystal_eV": 1.27, "charge_correction_in_that_eV": 0.97, "film's_bonds_changed": {"broken": {"Mg–O": 1}, "made": {"Mg–O": 1}}, "neighbours_Å": "O 2.21, O 2.24, O 2.50, O 2.54, O 2.58", "guest's_Bader_charge_e": 1.4, "cell's_moment_μB": 1.0, "guest's_Hirshfeld_moment_μB": 0.48, "highest_filled_level": {"over_the_film's_valence_edge_eV": 0.62, "share_on_the_guest": 0.44}, "lowest_empty_level": {"over_the_film's_valence_edge_eV": 1.62, "share_on_the_guest": 0.44}}, "cell 2": {"charge_correction_in_that_eV": 0.8, "film's_bonds_changed": {"broken": {"Mg–O": 18}, "made": {"Mg–O": 17}}, "guest's_Bader_charge_e": 1.49, "cell's_moment_μB": 1.0, "guest's_Hirshfeld_moment_μB": 0.47, "highest_filled_level": {"over_the_film's_valence_edge_eV": 1.6, "share_on_the_guest": 0.42}, "lowest_empty_level": {"over_the_film's_valence_edge_eV": 2.44, "share_on_the_guest": 0.39}}}}, "+3": {"mean_from_its_crystal_eV": {"r²SCAN": 1.38, "r²SCAN+rVV10": 1.1, "PBEsol": 1.37}, "mean_from_the_free_atom_eV": {"r²SCAN": -1.01, "r²SCAN+rVV10": -1.55, "PBEsol": -1.35, "HSE06": -1.56, "DD-PBE0": -2.41}, "r²SCAN_lowest_sites": {"cell 1": {"from_its_crystal_eV": 2.11, "charge_correction_in_that_eV": 2.16, "film's_bonds_changed": {"broken": {"Mg–O": 2}, "made": {"Mg–O": 4}}, "neighbours_Å": "O 2.10, O 2.11, O 2.13, O 2.16, O 2.47", "guest's_Bader_charge_e": 1.98, "cell's_moment_μB": 0, "lowest_empty_level": {"over_the_film's_valence_edge_eV": 2.06, "share_on_the_guest": 0.3}, "atoms_within_3.6_Å_of_the_guest_xyz": "O -0.94 0.08 -1.87; O 1.84 0.98 -0.31; O 0.88 -1.93 0.13; O -1.09 0.61 1.76; O 1.23 -0.23 2.13; Mg 0.38 -2.11 2.01; O 0.30 2.95 0.46; O -1.64 -2.07 1.47; Si 0.06 0.44 3.03; Si 1.84 2.46 0.45; Mg -2.89 -0.62 1.70; Mg 3.21 0.00 -1.35; Si -2.18 0.96 -2.64; Si 1.92 -2.94 -0.59"}, "cell 2": {"charge_correction_in_that_eV": 1.91, "film's_bonds_changed": {"broken": {"Mg–O": 18}, "made": {"Mg–O": 15}}, "guest's_Bader_charge_e": 2.04, "cell's_moment_μB": 0, "lowest_empty_level": {"over_the_film's_valence_edge_eV": 2.34, "share_on_the_guest": 0.27}}}}}, "doubts": ["Some of these results are doubtful; see the notes after them."], "notes_on_the_results": {"doubts": ["At charge +1 in cell 2, the film ends 0.22 eV lower in r²SCAN once the guest is taken out again, and that gain isn't counted."]}, "run_times": ["the guest's starting places, by geometry alone, 2 runs: 10 to 18 s each on 4 vCPUs (AMD EPYC 9755).", "relaxations with a learned potential, and not DFT, 16 runs (111 atoms): 4 to 39 s each on one shared H100.", "relaxations at each charge, in r²SCAN at the searches' cutoff, in our DFT code, 2 runs (111 atoms): 75 to 85 s each on one H100.", "relaxations at each charge, in r²SCAN at the searches' cutoff, in our DFT code, 8 runs (111 atoms): 132 to 1,054 s each on 4 vCPUs (AMD EPYC 9755).", "single points in r²SCAN, then r²SCAN+rVV10, then PBEsol, with the search for lower states, in our DFT code, 10 runs (110 to 111 atoms): 44 to 293 s each on 8 vCPUs (AMD EPYC, AMD EPYC 9755).", "single points in HSE06, then DD-PBE0, with the search for lower states, in our DFT code, 2 runs (110 atoms): 12 s each on one H200.", "relaxations of the film with the guest taken out, in r²SCAN at the searches' cutoff, in our DFT code, 4 runs (110 atoms): 180 to 492 s each on 4 vCPUs (AMD EPYC 9755).", "single points in r²SCAN, with the search for lower states, in our DFT code, 4 runs (110 atoms): 94 to 173 s each on 8 vCPUs (AMD EPYC 9755).", "single points in HSE06, then DD-PBE0, with the search for lower states, in our DFT code, 8 runs (111 atoms): 14 to 61 s each on one H100.", "the free atom in r²SCAN, in our DFT code (1 atoms): 252 s on 8 vCPUs (AMD EPYC).", "the free atom in r²SCAN+rVV10, in our DFT code (1 atoms): 210 s on 8 vCPUs (AMD EPYC).", "the free atom in PBEsol, in our DFT code (1 atoms): 164 s on 8 vCPUs (AMD EPYC).", "the free atom in HSE06, in our DFT code (1 atoms): 143 s on 8 vCPUs (AMD EPYC).", "the free atom in DD-PBE0, in our DFT code (1 atoms): 325 s on 8 vCPUs (AMD EPYC 9755).", "the guest's own crystal, relaxed in r²SCAN, in our DFT code (1 atoms): 46 s on 8 vCPUs (AMD EPYC).", "the guest's own crystal, relaxed in r²SCAN+rVV10, in our DFT code (1 atoms): 32 s on 8 vCPUs (AMD EPYC).", "the guest's own crystal, relaxed in PBEsol, in our DFT code (1 atoms): 26 s on 8 vCPUs (AMD EPYC)."]}